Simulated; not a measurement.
{"formula": "HfZrO4", "space_group": "P2_1", "property": "a dopant's or impurity's charge states, levels and formation energy", "of": {"defect": "Ag on Zr's site"}, "series": ["Guests on Zr's site in HfZrO4 (P2_1)", "Ag on Zr's site in different crystals"], "results": {"r²SCAN": {"method": {"name": "r²SCAN supercell at one k-point, searched from several starting structures in PBEsol, corrected for its size, and set against HSE06's band edges, with the energies of the states that are stable or nearly so from a larger supercell of 192 atoms", "program": "VASP 6.6.1 for the supercells and the alignment of the band edges, and our DFT code for the host's permittivities, gap in HSE06 and competing phases, with our own scripts for the search, the relaxations and the size correction", "known_error": "As it's run here, against 33 measured levels of 4d and 5d metals on a site (21 in Si or Ge), this method was 0.18 eV off on average, or 14% of the gap (35% at worst), and mostly too high, where guessing mid-gap is 26% off. Any that it didn't find in the gap (5) count as at its edge. That passed our mark. The tests of the method as it's run here weren't blind: the calculation, and our rules for which values count, were refined after results on those cases had been seen, though nothing was fitted to them. Formation energies were checked only for 8 interstitial 3d metals in Si, and were 0.43 eV (16%) from measured ones on average, and mostly too low.", "formation_energies": "They are VASP's, all raised by 0.01 eV, which is our DFT code's difference from it on single points at a charge of −2, each with its own elements. That is because VASP's PAW files here are lighter."}, "values": {"host_band_gap_in_HSE06_eV": 5.71, "stable_charges": [1, 0, -1, -2, -3], "transition_levels": [{"charges": "+1/0", "above_valence_band_eV": 0.97, "below_conduction_band_eV": 4.73}, {"charges": "0/-1", "above_valence_band_eV": 1.32, "below_conduction_band_eV": 4.39}, {"charges": "-1/-2", "below_conduction_band_eV": 3.72}, {"charges": "-2/-3", "above_valence_band_eV": 2.94, "below_conduction_band_eV": 2.76}], "formation_energy_with_fermi_level_at_valence_band_top_eV": {"+1": 2.87, "0": 3.85, "-1": 5.17, "-2": 7.15, "-3": 10.09}, "formation_energy_with_fermi_level_in_mid_gap_eV": 1.44, "growth_for_these_energies": {"favours_the_defect": "most", "chemical_potentials_from_elements_at_0_K_eV": {"Ag": 0.0, "Zr": -9.04}, "in_equilibrium_with": ["the phases into which the crystal would decompose, in its place", "elemental Ag", "O₂ gas at 1000 K and 1 bar", "solid ZrO₂ from the Materials Project"]}, "unpaired_electrons": {"+1": 0, "0": 1, "-1": 0, "-2": 1, "-3": 0}, "capture_of_a_carrier": {"charge_before": -3, "captures": "hole", "zero_phonon_line_eV": 2.94, "relaxation_energy_eV": 0.88, "mean_phonon_energy_meV": 56, "huang_rhys_factor": 15.7, "classical_barrier_to_nonradiative_capture_eV": 1.2, "emission_peak_if_radiative_eV": 2.06, "emission_width_at_300_K_eV": 0.59}, "further_charges_may_be_stable": true}, "bader_charges": {"method": "Bader's partition of r²SCAN's density in our DFT code, on VASP's structures and spins, in units of e. They are usually much smaller than formal charges.", "by_the_cell's_charge": {"+1": {"guest": 1.22, "atom_that_it_replaces": 2.69, "nearest_neighbours": [{"element": "O", "count": 4, "mean_charge": -1.18, "in_the_perfect_crystal": -1.36}]}, "0": {"guest": 1.33, "atom_that_it_replaces": 2.69, "nearest_neighbours": [{"element": "O", "count": 5, "mean_charge": -1.14, "in_the_perfect_crystal": -1.35}]}, "−1": {"guest": 1.23, "atom_that_it_replaces": 2.69, "nearest_neighbours": [{"element": "O", "count": 4, "mean_charge": -1.19, "in_the_perfect_crystal": -1.36}]}, "−2": {"guest": 1.03, "atom_that_it_replaces": 2.69, "nearest_neighbours": [{"element": "O", "count": 5, "mean_charge": -1.27, "in_the_perfect_crystal": -1.35}]}, "−3": {"guest": 0.69, "atom_that_it_replaces": 2.69, "nearest_neighbours": [{"element": "O", "count": 7, "mean_charge": -1.31, "in_the_perfect_crystal": -1.36}]}}}, "second_code": {"method": "Our DFT code repeated the stable states in r²SCAN as single points on VASP's structures and spins, with its own PAW files and its own energies of the elements. It then searched each for a lower electronic state, with the spin free and the atoms held. The structures, the band edges, any change in a larger supercell and any hydrogen-like estimate are taken from the first calculation, so those aren't checked.", "levels_above_valence_band": {"(+1/0)": {"VASP_eV": 0.97, "dft_eV": 0.99, "difference_as_percent_of_the_gap": 0.2}, "(0/−1)": {"VASP_eV": 1.32, "dft_eV": 1.33, "difference_as_percent_of_the_gap": 0.1}, "(−1/−2)": {"dft_eV": 2.02, "difference_as_percent_of_the_gap": 0.7}, "(−2/−3)": {"VASP_eV": 2.94, "dft_eV": 2.97, "difference_as_percent_of_the_gap": 0.5}}, "formation_energy_from_the_elements_in_mid_gap": {"VASP_eV": 10.47, "dft_eV": 10.49, "difference_as_percent": 0.1}, "search_by_charge": {"+1": "It found no state more than 0.05 eV lower.", "0": "It found no state more than 0.05 eV lower.", "−1": "It found no state more than 0.05 eV lower.", "−2": "It found no state more than 0.05 eV lower.", "−3": "It found no state more than 0.05 eV lower."}}, "g0w0": {"method": "Our DFT code ran G₀W₀ from r²SCAN, without spin–orbit coupling, on the host's own cell, with a k-mesh of 3×3×3, and on the defect's closed shells, with the supercell's 96 sites and one k-point. A closed shell's quasiparticle gives the level with the atoms held, and our own code corrects that for the cell's size, taking its charge as a point. VASP's energy of the relaxation that follows is added where an electron leaves, and subtracted where one arrives. A level that takes several electrons at once is the mean of its steps. These levels weren't converged in the cell's size or checked against measurements, and a d or f level can depend strongly on the functional from which G₀W₀ starts.", "host's_gap_eV": 6.01, "levels": {"(+1/0)": {"r²SCAN's_level_as_percent_of_HSE06's_gap": 17, "G₀W₀'s_level_above_its_valence_band_eV": 0.81, "as_percent_of_its_gap": 14, "steps": [{"from_charge": 1, "to_charge": 0, "G₀W₀'s_level_with_the_atoms_held_eV": 2.55, "r²SCAN's_relaxation_energy_eV": 1.68, "change_in_a_larger_supercell_eV": -0.05}]}, "(0/−1)": {"r²SCAN's_level_as_percent_of_HSE06's_gap": 23, "G₀W₀'s_level_above_its_valence_band_eV": 1.11, "as_percent_of_its_gap": 18, "steps": [{"from_charge": -1, "to_charge": 0, "G₀W₀'s_level_with_the_atoms_held_eV": 0.47, "r²SCAN's_relaxation_energy_eV": 0.64, "change_in_a_larger_supercell_eV": -0.01}]}, "(−1/−2)": {"r²SCAN's_level_as_percent_of_HSE06's_gap": 35, "G₀W₀'s_level_above_its_valence_band_eV": 1.83, "as_percent_of_its_gap": 30, "steps": [{"from_charge": -1, "to_charge": -2, "G₀W₀'s_level_with_the_atoms_held_eV": 2.82, "r²SCAN's_relaxation_energy_eV": 0.96, "change_in_a_larger_supercell_eV": -0.03}]}, "(−2/−3)": {"r²SCAN's_level_as_percent_of_HSE06's_gap": 52, "G₀W₀'s_level_above_its_valence_band_eV": 2.88, "as_percent_of_its_gap": 48, "steps": [{"from_charge": -3, "to_charge": -2, "G₀W₀'s_level_with_the_atoms_held_eV": 2.04, "r²SCAN's_relaxation_energy_eV": 0.88, "change_in_a_larger_supercell_eV": -0.04}]}}}}, "HSE06": {"method": {"name": "HSE06 supercell at one k-point, with the atoms relaxed from where r²SCAN left them after a search in PBEsol, and also from where the other hybrid did, and corrected for its size, with r²SCAN's changes of energy in a larger supercell of 192 atoms", "program": "Our DFT code, after the semilocal runs in VASP 6.6.1, with our own scripts for the search, the relaxations and the size correction", "known_error": "As it's run here, against 33 measured levels of 4d and 5d metals on a site (21 in Si or Ge), this method was 0.12 eV off on average, or 10% of the gap (32% at worst), and mostly too high, where guessing mid-gap is 26% off. Any that it didn't find in the gap (6) count as at its edge. That passed our mark. The tests of the method as it's run here weren't blind: the calculation, and our rules for which values count, were refined after results on those cases had been seen, though nothing was fitted to them."}, "values": {"host_band_gap_eV": 5.74, "stable_charges": [1, -1, -2, -3], "transition_levels": [{"charges": "+1/-1", "above_valence_band_eV": 1.28, "below_conduction_band_eV": 4.45}, {"charges": "-1/-2", "above_valence_band_eV": 1.76, "below_conduction_band_eV": 3.97}, {"charges": "-2/-3", "above_valence_band_eV": 2.81, "below_conduction_band_eV": 2.93}], "capture_of_a_carrier": {"charge_before": -2, "captures": "electron", "zero_phonon_line_eV": 2.93, "relaxation_energy_eV": 1.05, "mean_phonon_energy_meV": 65, "huang_rhys_factor": 16.0, "classical_barrier_to_nonradiative_capture_eV": 0.84, "emission_peak_if_radiative_eV": 1.88, "emission_width_at_300_K_eV": 0.67}, "further_charges_may_be_stable": true}}, "DD-RSH-CAM": {"method": {"name": "DD-RSH-CAM supercell at one k-point, with the atoms relaxed from where r²SCAN left them after a search in PBEsol, and also from where the other hybrid did, and corrected for its size, with r²SCAN's changes of energy in a larger supercell of 192 atoms", "program": "Our DFT code, after the semilocal runs in VASP 6.6.1, with our own scripts for the search, the relaxations and the size correction", "known_error": "As it's run here, against 31 measured levels of 4d and 5d metals on a site (21 in Si or Ge), this method was 0.17 eV off on average, or 13% of the gap (32% at worst), and mostly too high, where guessing mid-gap is 25% off. Any that it didn't find in the gap (6) count as at its edge. That passed our mark. It gave no value for 2 more. The tests of the method as it's run here weren't blind: the calculation, and our rules for which values count, were refined after results on those cases had been seen, though nothing was fitted to them."}, "values": {"host_band_gap_eV": 6.72, "stable_charges": [1, -1, -2, -3], "transition_levels": [{"charges": "+1/-1", "above_valence_band_eV": 1.94, "below_conduction_band_eV": 4.78}, {"charges": "-1/-2", "above_valence_band_eV": 2.07, "below_conduction_band_eV": 4.65}, {"charges": "-2/-3", "above_valence_band_eV": 3.26, "below_conduction_band_eV": 3.46}], "capture_of_a_carrier": {"charge_before": -2, "captures": "electron", "zero_phonon_line_eV": 3.46, "relaxation_energy_eV": 1.17, "mean_phonon_energy_meV": 67, "huang_rhys_factor": 17.4, "classical_barrier_to_nonradiative_capture_eV": 1.12, "emission_peak_if_radiative_eV": 2.29, "emission_width_at_300_K_eV": 0.71}, "further_charges_may_be_stable": true}}}, "formation_energy_from_the_elements_in_mid_gap": {"about": "The guest comes from its element at 0 K, and any atom that it replaces returns to its own, so no compound limits their chemical potentials. The Fermi level is in the middle of HSE06's gap, and each method has its own lowest charge there. The elements have r²SCAN's structures and magnetic orders in each method, but for weak moments and moves worth under 0.05 eV, and any change that r²SCAN found in a larger supercell is added in each. Unless it's noted otherwise, the r²SCAN and rev-vdW-DF2 values are VASP's, shifted by our DFT code's difference from it on single points in r²SCAN. The HSE06 value comes from the same code and supercells as its levels, with no dispersion forces. The rev-vdW-DF2 value comes from single points in VASP on r²SCAN's structures and spins, at each charge within 0.5 eV of the lowest in r²SCAN. HSE06's and rev-vdW-DF2's formation energies haven't been checked against measurements. The charge in mid-gap is −2 in r²SCAN, −3 in HSE06, −2 in rev-vdW-DF2. HSE06's value rests on elemental Zr, and a hybrid is poorly suited to a metal with partly filled d bands.", "r²SCAN": {"program": "VASP, shifted towards our DFT code", "charge": -2, "energy_eV": 10.49}, "HSE06": {"program": "our DFT code", "charge": -3, "energy_eV": 10.72, "by_charge_with_fermi_level_at_valence_band_top_eV": {"+1": 12.19, "−1": 14.76, "−2": 16.52, "−3": 19.33}}, "rev-vdW-DF2": {"program": "VASP, shifted towards our DFT code", "charge": -2, "energy_eV": 10.0}, "agreement": {"on_the_sign": "they agree", "spread_eV": 0.72, "spread_as_percent_of_the_mean_size": 7}}, "explaining_quantities": {"about": "These are for the first supercell, and the charges that came out stable, except those whose energy is only an estimate. Each functional relaxes from the last one's structure, and stops once it's predicted to gain under 8 meV more (16 in r²SCAN, after its first step), so distances may be a few hundredths of an Å off its own minimum, or still the last one's. One k-point can split bonds that should be equal, by as much as 6% for a soft centre in a narrow gap, and so a splitting of that size doesn't show a real distortion. A guest's move off its site may be false too. Orbitals are Kohn–Sham ones at the supercell's one k-point, which misses the band edges, and count from that functional's own valence-band top with no correction for the cell's charge, so they aren't transition levels. The nearest atoms needn't all be bonded.", "host_band_edges_on_r²SCAN's_structure_with_the_mean_potentials_aligned": {"r²SCAN": {"valence_band_top_eV": 0.0, "conduction_band_bottom_eV": 4.57}, "HSE06": {"valence_band_top_eV": -0.73, "conduction_band_bottom_eV": 4.98}}, "host_static_permittivity_in_r²SCAN_principal_values": [20.5, 24.6, 25.8], "r²SCAN": {"moments_and_shares": "within VASP's atomic spheres", "nearest_atoms_of_the_replaced_atom_Å": {"O": [2.04, 2.14, 2.14, 2.15, 2.17, 2.27, 2.27]}, "by_charge": {"+1": {"no_atom_moved_in_this_functional": true, "nearest_atoms_Å": {"O": [2.01, 2.03, 2.08, 2.08, 2.61, 2.71, 2.99]}, "guest_off_its_site_Å": 0.27, "largest_move_of_a_host_atom_Å": 1.15, "the_cell's_moment_μB": 0, "highest_filled_orbital": {"eV": -0.02, "percent_on_the_guest": 2}, "lowest_empty_orbital": {"eV": 1.35, "percent_on_the_guest": 41}}, "0": {"nearest_atoms_Å": {"O": [2.03, 2.05, 2.09, 2.1, 2.26, 2.52, 2.7]}, "guest_off_its_site_Å": 0.26, "largest_move_of_a_host_atom_Å": 0.41, "the_cell's_moment_μB": 1, "moment_on_the_guest_μB": 0.2, "highest_filled_orbital": {"eV": -0.01, "percent_on_the_guest": 13}, "lowest_empty_orbital": {"eV": 0.78, "percent_on_the_guest": 25}}, "-1": {"no_atom_moved_in_this_functional": true, "nearest_atoms_Å": {"O": [2.01, 2.06, 2.1, 2.11, 2.49, 2.61, 2.73]}, "guest_off_its_site_Å": 0.25, "largest_move_of_a_host_atom_Å": 0.66, "the_cell's_moment_μB": 0, "highest_filled_orbital": {"eV": 0.32, "percent_on_the_guest": 22}, "lowest_empty_orbital": {"eV": 1.33, "percent_on_the_guest": 42}}, "-2": {"no_atom_moved_in_this_functional": true, "nearest_atoms_Å": {"O": [2.09, 2.18, 2.23, 2.25, 2.49, 2.58, 2.69]}, "guest_off_its_site_Å": 0.23, "largest_move_of_a_host_atom_Å": 0.64, "the_cell's_moment_μB": 1, "moment_on_the_guest_μB": 0.47, "highest_filled_orbital": {"eV": 0.92, "percent_on_the_guest": 41}, "lowest_empty_orbital": {"eV": 1.91, "percent_on_the_guest": 52}}, "-3": {"no_atom_moved_in_this_functional": true, "nearest_atoms_Å": {"O": [2.18, 2.33, 2.36, 2.48, 2.48, 2.49, 2.57]}, "guest_off_its_site_Å": 0.11, "largest_move_of_a_host_atom_Å": 0.48, "the_cell's_moment_μB": 0, "highest_filled_orbital": {"eV": 2.06, "percent_on_the_guest": 67}, "lowest_empty_orbital": {"eV": 4.64, "percent_on_the_guest": 0}}}}, "HSE06": {"moments_and_shares": "Hirshfeld's and Voronoi's, in our DFT code", "nearest_atoms_of_the_replaced_atom_Å": {"O": [2.04, 2.13, 2.14, 2.15, 2.16, 2.25, 2.26]}, "by_charge": {"+1": {"nearest_atoms_Å": {"O": [1.99, 2.05, 2.07, 2.61, 2.72, 3.01]}, "guest_off_its_site_Å": 0.26, "largest_move_of_a_host_atom_Å": 1.18, "the_cell's_moment_μB": 0, "highest_filled_orbital": {"eV": -0.04, "percent_on_the_guest": 1}, "lowest_empty_orbital": {"eV": 2.61, "percent_on_the_guest": 38}}, "-1": {"nearest_atoms_Å": {"O": [1.99, 2.02, 2.07, 2.09, 2.48, 2.6, 2.73]}, "guest_off_its_site_Å": 0.24, "largest_move_of_a_host_atom_Å": 0.65, "the_cell's_moment_μB": 0, "highest_filled_orbital": {"eV": 0.29, "percent_on_the_guest": 15}, "lowest_empty_orbital": {"eV": 2.55, "percent_on_the_guest": 39}}, "-2": {"nearest_atoms_Å": {"O": [2.08, 2.16, 2.22, 2.24, 2.48, 2.57, 2.68]}, "guest_off_its_site_Å": 0.21, "largest_move_of_a_host_atom_Å": 0.62, "the_cell's_moment_μB": 1, "moment_on_the_guest_μB": 0.52, "highest_filled_orbital": {"eV": 0.77, "percent_on_the_guest": 30}, "lowest_empty_orbital": {"eV": 3.15, "percent_on_the_guest": 51}}, "-3": {"nearest_atoms_Å": {"O": [2.2, 2.33, 2.36, 2.48, 2.48, 2.5, 2.57]}, "guest_off_its_site_Å": 0.11, "largest_move_of_a_host_atom_Å": 0.48, "the_cell's_moment_μB": 0, "highest_filled_orbital": {"eV": 1.84, "percent_on_the_guest": 56}, "lowest_empty_orbital": {"eV": 5.82, "percent_on_the_guest": 0}}}}, "DD-RSH-CAM": {"moments_and_shares": "Hirshfeld's and Voronoi's, in our DFT code", "nearest_atoms_of_the_replaced_atom_Å": {"O": [2.03, 2.12, 2.12, 2.13, 2.16, 2.25, 2.29]}, "by_charge": {"+1": {"nearest_atoms_Å": {"O": [2.04, 2.06, 2.6, 2.76, 3.0]}, "guest_off_its_site_Å": 0.25, "largest_move_of_a_host_atom_Å": 1.19, "the_cell's_moment_μB": 0, "highest_filled_orbital": {"eV": -0.04, "percent_on_the_guest": 1}, "lowest_empty_orbital": {"eV": 3.58, "percent_on_the_guest": 39}}, "-1": {"nearest_atoms_Å": {"O": [2.11, 2.12, 2.14, 2.17, 2.21, 2.45, 2.72]}, "guest_off_its_site_Å": 0.23, "largest_move_of_a_host_atom_Å": 0.26, "the_cell's_moment_μB": 2, "moment_on_the_guest_μB": 0.76, "highest_filled_orbital": {"eV": 0.18, "percent_on_the_guest": 19}, "lowest_empty_orbital": {"eV": 3.35, "percent_on_the_guest": 32}}, "-2": {"nearest_atoms_Å": {"O": [2.09, 2.15, 2.23, 2.26, 2.43, 2.54, 2.69]}, "guest_off_its_site_Å": 0.18, "largest_move_of_a_host_atom_Å": 0.54, "the_cell's_moment_μB": 1, "moment_on_the_guest_μB": 0.56, "highest_filled_orbital": {"eV": 0.58, "percent_on_the_guest": 23}, "lowest_empty_orbital": {"eV": 4.33, "percent_on_the_guest": 55}}, "-3": {"nearest_atoms_Å": {"O": [2.21, 2.34, 2.39, 2.46, 2.49, 2.49, 2.59]}, "guest_off_its_site_Å": 0.1, "largest_move_of_a_host_atom_Å": 0.47, "the_cell's_moment_μB": 0, "highest_filled_orbital": {"eV": 1.59, "percent_on_the_guest": 51}, "lowest_empty_orbital": {"eV": 6.82, "percent_on_the_guest": 0}}}}}, "structure": {"host": {"relaxed_in": "r²SCAN", "relaxed_by": "our DFT code", "cell": {"a": 5.051, "b": 5.078, "c": 5.266, "beta": 90.03}, "sites": [["Hf", "2a", 0.2324, 0, 0.032], ["Zr", "2a", 0.234, 0.501, 0.4687], ["O", "2a", 0.0368, 0.2497, 0.7328], ["O", "2a", 0.0386, 0.7501, 0.7708], ["O", "2a", 0.428, 0.1385, 0.3663], ["O", "2a", 0.4337, 0.6431, 0.1328]], "starting_structure": "an ordered model of a disordered alloy, made by putting other elements into a structure from the Materials Project or the Crystallography Open Database and relaxing it with the learned potential PET-OMat"}, "defect_in_r²SCAN": {"supercell_vectors_Å": [[-0.005, 0.0, 10.532], [10.099, 0.0, 5.265], [-0.002, 10.155, 5.266]], "the_16_nearest_atoms_from_the_guest_by_charge_Å": {"+1": [["O", 1.54, 0.85, 0.96], ["O", 0.83, 0.87, -1.63], ["O", -1.39, -1.02, -1.16], ["O", -1.08, -1.02, 1.46], ["O", -1.73, 1.57, -1.15], ["O", -1.28, 1.57, 1.8], ["O", 0.88, -2.77, -0.7], ["O", 1.52, -1.67, 2.06], ["Hf", -0.3, -2.29, -2.41], ["Zr", -2.49, -2.32, 0.41], ["Hf", -0.23, 2.71, -2.17], ["O", 0.81, 3.44, -0.45], ["Hf", 2.55, 0.18, -2.54], ["Hf", -2.53, 0.25, -2.56], ["Zr", -2.47, 2.69, 0.43], ["Zr", 2.48, 2.71, 0.4]], "0": [["O", 1.58, 0.83, 0.96], ["O", 0.86, 0.87, -1.64], ["O", -1.06, -1.01, 1.49], ["O", -1.42, -1.03, -1.14], ["O", 0.83, -2.05, -0.43], ["O", -1.64, 1.56, -1.1], ["O", -1.24, 1.57, 1.81], ["O", 1.58, -1.65, 2.2], ["Hf", -0.14, -2.37, -2.26], ["Zr", -2.47, -2.31, 0.44], ["Hf", -0.19, 2.73, -2.17], ["Hf", -2.48, 0.25, -2.53], ["O", 0.83, 3.44, -0.44], ["Zr", 2.65, -2.4, 0.49], ["Hf", 2.6, 0.18, -2.54], ["Zr", -2.45, 2.7, 0.44]], "-1": [["O", 1.58, 0.8, 0.95], ["O", 0.84, 0.88, -1.66], ["O", -1.42, -1.03, -1.14], ["O", -1.08, -1.01, 1.51], ["O", 0.78, -2.33, -0.41], ["O", -1.72, 1.58, -1.16], ["O", -1.28, 1.58, 1.81], ["O", 1.56, -1.68, 2.2], ["Hf", -0.14, -2.42, -2.23], ["Zr", -2.47, -2.3, 0.43], ["Hf", -0.22, 2.73, -2.18], ["O", 0.8, 3.43, -0.45], ["Zr", 2.56, -2.45, 0.46], ["Hf", -2.49, 0.23, -2.55], ["Hf", 2.57, 0.17, -2.53], ["Zr", -2.47, 2.69, 0.42]], "-2": [["O", 1.65, 0.84, 0.96], ["O", 0.9, 0.95, -1.74], ["O", -1.16, -1.1, 1.55], ["O", -1.53, -1.14, -1.2], ["O", 0.75, -2.34, -0.42], ["O", -1.71, 1.54, -1.17], ["O", -1.29, 1.54, 1.8], ["O", 1.54, -1.7, 2.18], ["Hf", -0.18, -2.44, -2.23], ["Zr", -2.47, -2.33, 0.41], ["Hf", -0.2, 2.69, -2.2], ["Zr", 2.53, -2.46, 0.44], ["O", 0.82, 3.43, -0.47], ["Hf", -2.48, 0.18, -2.55], ["Hf", 2.55, 0.15, -2.55], ["Zr", -2.47, 2.65, 0.4]], "-3": [["O", 1.8, 0.79, 0.94], ["O", -1.17, -1.29, 1.54], ["O", 1.05, 0.96, -1.88], ["O", -1.61, -1.35, -1.32], ["O", 0.82, -2.29, -0.51], ["O", -1.64, 1.42, -1.23], ["O", -1.25, 1.41, 1.75], ["O", 1.59, -1.8, 2.13], ["Hf", -0.15, -2.52, -2.26], ["Hf", -0.11, 2.57, -2.26], ["Zr", -2.42, -2.46, 0.35], ["Zr", -2.41, 2.53, 0.33], ["O", 0.9, 3.36, -0.55], ["Hf", -2.41, 0.05, -2.61], ["Hf", -2.45, 0.02, 2.65], ["Zr", 2.56, 2.54, 0.33]]}}}, "notes": {"on all the methods": ["Charges from +1 to −3 were calculated, in a supercell of 96 atoms whose images lie 10.5 Å apart. There, at one mean-value k-point, away from Γ, VASP relaxed 91 defect structures with PBEsol, and then, with r²SCAN, the best at each charge that the defect held. A relaxation stops, often at its first step in the second functional, once it is predicted to gain under 4 meV more in the first or 8 meV in the second (16 after its first step), and that gain is counted. One that runs out of steps may have up to 50 meV left. The size correction (after Kumagai and Oba) uses a static permittivity of 20 to 26 by axis. Of the structures in PBEsol, 36 began from random distortions, at charges of +1, 0, −1, −2 and −3. Where PBEsol left other forms near the best there, the lowest few were relaxed in r²SCAN too. Last, three in PBEsol began from the best structure of a nearby charge. That stage, with its finds carried to nearby charges, lowered the first supercell's own state by 0.27 eV at +1.", "The search didn't go past a charge of +1, at which two O are bonded to each other. Such a state can often take a further hole, so a higher charge may be stable.", "Only the nearest neighbours are listed, so longer bonds may be left out.", "Every value leaves out spin–orbit coupling, which in r²SCAN narrows the host's gap by 0.03 eV (1%).", "The host was relaxed with its symmetry kept. On a coarser k-mesh that both codes took, VASP's gap with the supercell's PAW files differs from our DFT code's in HSE06 by −0.027 eV (−0.5%), and in DD-RSH-CAM by −0.045 eV (−0.7%). The conduction-band bottom is set by our DFT code's gap, so depths below it from VASP's cells would change by as much against VASP's own.", "DD-RSH-CAM's share of exact exchange comes from the electronic permittivity in r²SCAN, and wasn't made self-consistent. Fitted to the screening in the random-phase approximation on r²SCAN's bands, its inverse range is 1.51 Å⁻¹.", "The search can still miss a lower structure. In 91 settled defects of a random sample, twelve further random starting structures at each charge that they held lowered the least energy at some Fermi level by over 0.1 eV in 11, in r²SCAN's first supercell. The median of those falls was 0.4 eV (17% of the gap), and the largest 1.9 eV. Counting unstable charges too, 27 of 424 states fell by over 0.1 eV. This record's values include no such further random structures.", "At a charge of +1, the stage with random starts replaced the search's earlier state, for a gain of under 0.5 eV. That earlier state didn't go on to any larger supercell or hybrid, where it could be the lower. ", "To scale any error here, 0.1 eV is 1.8% of this crystal's gap in HSE06. The tests and other runs of ours that the methods' notes cite mostly used earlier builds of the programs."], "on r²SCAN": ["Aligned by the mean electrostatic potential, HSE06's valence-band top lies 0.73 eV below r²SCAN's, and its conduction-band bottom 0.41 eV above r²SCAN's, whose gap is 4.57 eV with the supercell's settings. Unless it is said below, a deep level stays put while those edges move, so its depth changes by that edge's shift.", "With r²SCAN, VASP also relaxed the states that are stable or nearly so in a larger supercell, of 192 atoms whose images lie 14.3 Å apart, and corrected them likewise. That changed their energies by +0.06 eV at +1, 0.00 eV at 0, 0.00 eV at −1, −0.03 eV at −2 and −0.07 eV at −3. The results include those changes, while the structures and the relaxation that follows a capture are the first cell's. Any other charge takes the change of the nearest one that was repeated. Counting from the valence-band top, the first cell alone gave (+1/0) at 1.03 eV; (0/−1) at 1.33 eV; (−1/−2) at 2.01 eV; (−2/−3) at 2.98 eV.", "At a charge of −3, it has 7 O at 2.18 to 2.57 Å, where Zr had 7 O at 2.04 to 2.26 Å. At a charge of −2, with one unpaired electron and 48% of the atoms' spin on one Ag, it has 5 O at 2.09 to 2.49 Å, where Zr had 7 O at 2.04 to 2.26 Å (of which 2 O are now 2.58 to 2.69 Å away). At a charge of −1, it has 4 O at 2.01 to 2.11 Å, where Zr had 7 O at 2.04 to 2.26 Å (of which 3 O are now 2.49 to 2.73 Å away). At a charge of 0, with one unpaired electron and 61% of the atoms' spin on one O and one Ag, it has 5 O at 2.03 to 2.26 Å, where Zr had 7 O at 2.04 to 2.26 Å (of which 2 O are now 2.52 to 2.70 Å away), and lies 0.3 Å off the site. At a charge of +1, it has 4 O at 2.01 to 2.08 Å, where Zr had 7 O at 2.04 to 2.26 Å (of which 3 O are now 2.61 to 2.99 Å away), and lies 0.3 Å off the site, and one O atom has moved 1.2 Å away from the defect's site, and two O have formed a bond of 1.51 Å.", "These energies put the crystal 19 meV per atom above its competing phases of other formulas, which is within the functional's error, so it is taken as level with them, which narrows the chemical potentials' range or fixes them.", "At a charge of −3 the defect can capture a hole from the valence-band top, which frees 2.94 eV. The atoms then move, by 2.7 amu^½ Å in mass-weighted distance, and give 0.88 eV to phonons, so the emission peaks at 2.06 eV. Of that relaxation, 0.34 eV is the correction for the cell's size, mostly for the ions' polarisation beyond it. The motion and its forces are only those within the cell. By the forces that set off that motion, the phonons' mean energy is 56 meV, and so the Huang–Rhys factor is 16. That makes the band 0.52 eV wide at half its height in the cold, and 0.59 eV at 300 K. The two states' parabolas cross 1.2 eV up, which is the classical barrier to capture without light. Any error in HSE06's gap passes into these energies. Stiff modes rule the phonons' mean energy, so the Huang–Rhys factor is a lower bound. This isn't the light of a transition within Ag's own d or f shells, which wasn't calculated. The hole is taken from its band's edge, though by this method it first traps itself in this crystal, by 0.58 eV, which would lower the zero-phonon line by as much. In our tests of an earlier version of this method in GaN, emission peaks were 0.15 to 0.9 eV too low, or 4 to 26% of its gap.", "At a charge of +1 at least one starting structure didn't settle, or moved atoms too far out for this cell, and is left out. Where Ag has a partly filled d or f shell, its levels are less sure, since r²SCAN misplaces such a shell.", "O₂ is taken as no richer than at 1000 K and 1 bar, and all else is at 0 K. With the Fermi level less than 2.34 eV below the conduction-band bottom its energy is below zero, so it would form until it had pushed the Fermi level back.", "HSE06 often makes so wide a gap too narrow, by a few tenths of an eV or, in the widest, by over 2 eV, so levels may lie further from one edge or both than is given, and one just inside the true gap may be missed. The edges' error also passes into the formation energies of charged states, and of those with a shallow or localised carrier.", "The chemical potentials rest on energies at 0 K in r²SCAN, by our DFT code, of the elements, the host and any competing phases, each relaxed within its symmetry and searched for lower magnetic states in small cells. Those phases were picked from lists of known and predicted crystals by earlier calculations and learned potentials' estimates, so one may have been missed. Unmeasured cells that seem to be only the host with a little of the guest weren't counted."], "on HSE06": ["Our DFT code then relaxed the perfect cell and eight of the defect's structures in HSE06, on the same lattice. The perfect cell's atoms moved by up to 0.02 Å, which gained 0.13 eV, and the defect's structures were given the same moves beforehand. The valence-band top and the gap of 5.74 eV are HSE06's by our DFT code for the crystal's own cell, whose atoms were relaxed likewise, but on a k-mesh and with its symmetry kept. That widened the gap by 0.03 eV.", "At each structure's end our DFT code searched for a lower electronic state, with the net spin free. The atoms were held in that search, so it can miss a state that is lower only once they have moved. For the states that count it found none more than 0.03 eV lower.", "At a charge of 0 the defect was also relaxed from the structure and spin that it has in DD-RSH-CAM, which gave the state that counts, whose gain on relaxing is from there. At a charge of −1 the defect was also relaxed from the structure and spin that it has in DD-RSH-CAM, which gave no clearly lower state that it holds tightly.", "With r²SCAN, VASP also relaxed the states that are stable or nearly so in a larger supercell, of 192 atoms whose images lie 14.3 Å apart, and corrected them likewise. That changed their energies by +0.06 eV at +1, 0.00 eV at 0, 0.00 eV at −1, −0.03 eV at −2 and −0.07 eV at −3. HSE06 wasn't run in that cell, and its energies at those charges are given the same changes. Any other charge takes the change of the nearest one that was repeated.", "As the Fermi level rises through the gap, the defect's charge goes from +1 to −1, then −2, then −3. (+1/−1) lies 1.28 eV above the valence-band top and 4.45 eV below the conduction-band bottom. It takes more than one electron at once (negative U), and there the charge 0 lies 0.14 eV higher. (−1/−2) lies 1.76 eV above the valence-band top and 3.97 eV below the conduction-band bottom. (−2/−3) lies 2.81 eV above the valence-band top and 2.93 eV below the conduction-band bottom.", "At a charge of −3, it has 7 O at 2.20 to 2.57 Å, where Zr had 7 O at 2.03 to 2.26 Å. At a charge of −2, with one unpaired electron and 51% of the atoms' spin on one Ag, it has 5 O at 2.08 to 2.48 Å, where Zr had 7 O at 2.03 to 2.26 Å (of which 2 O are now 2.57 to 2.68 Å away). At a charge of −1, it has 4 O at 1.99 to 2.09 Å, where Zr had 7 O at 2.03 to 2.26 Å (of which 3 O are now 2.48 to 2.73 Å away).", "The defect's own relaxation in HSE06 gained 0.09 eV at +1, 0.04 eV at 0, 0.02 eV at −1, 0.01 eV at −2 and 0.02 eV at −3.", "At a charge of −2 the defect can capture an electron from the conduction-band bottom, which frees 2.93 eV. The atoms then move, by 2.7 amu^½ Å in mass-weighted distance, and give 1.05 eV to phonons, so the emission peaks at 1.88 eV. Of that relaxation, 0.25 eV is the correction for the cell's size, mostly for the ions' polarisation beyond it. The motion and its forces are only those within the cell. By the forces that set off that motion, the phonons' mean energy is 65 meV, and so the Huang–Rhys factor is 16. That makes the band 0.62 eV wide at half its height in the cold, and 0.67 eV at 300 K. The two states' parabolas cross 0.84 eV up, which is the classical barrier to capture without light. Any error in HSE06's gap passes into these energies. Stiff modes rule the phonons' mean energy, so the Huang–Rhys factor is a lower bound. This isn't the light of a transition within Ag's own d or f shells, which wasn't calculated. This hybrid's light, as it's calculated here, wasn't checked against measurement.", "At a charge of +1 at least one starting structure didn't settle, or moved atoms too far out for this cell, and is left out. Where Ag has a partly filled d or f shell, its levels are less sure, since its starting structures and spins come from semilocal functionals, and a hybrid too can misplace such a shell.", "HSE06 often makes so wide a gap too narrow, by a few tenths of an eV or, in the widest, by over 2 eV, so levels may lie further from one edge or both than is given, and one just inside the true gap may be missed."], "on DD-RSH-CAM": ["Our DFT code then relaxed the perfect cell and seven of the defect's structures in DD-RSH-CAM, on the same lattice. The perfect cell's atoms moved by up to 0.06 Å, which gained 0.25 eV, and the defect's structures were given the same moves beforehand. The valence-band top and the gap of 6.72 eV are DD-RSH-CAM's by our DFT code for the crystal's own cell, whose atoms were relaxed likewise, but on a k-mesh and with its symmetry kept. That widened the gap by 0.06 eV. DD-RSH-CAM's share of exact exchange falls from 100% at short range to 20% at long range, which is the inverse of the crystal's electronic permittivity, and is half way between at 0.3 Å. Where a band edge is made of d levels whose shell isn't full, DD-RSH-CAM's gap can be far too wide: by 1 to 3 eV in the monoxides from MnO to NiO (Liu et al., 2020, J. Phys.: Condens. Matter 32, 015502). In our tests it is 0.7 eV too wide in TiO₂, whose shell is empty, and in LiCoO₂, whose cobalt has no moment, it is 6.5 eV where HSE06 gives 4.2.", "At each structure's end our DFT code searched for a lower electronic state, with the net spin free. The atoms were held in that search, so it can miss a state that is lower only once they have moved. For the states that count it found none more than 0.03 eV lower.", "At a charge of 0 the defect was also relaxed from the structure and spin that it has in HSE06, which gave no clearly lower state that it holds tightly.", "With r²SCAN, VASP also relaxed the states that are stable or nearly so in a larger supercell, of 192 atoms whose images lie 14.3 Å apart, and corrected them likewise. That changed their energies by +0.06 eV at +1, 0.00 eV at 0, 0.00 eV at −1, −0.03 eV at −2 and −0.07 eV at −3. DD-RSH-CAM wasn't run in that cell, and its energies at those charges are given the same changes. Any other charge takes the change of the nearest one that was repeated.", "As the Fermi level rises through the gap, the defect's charge goes from +1 to −1, then −2, then −3. (+1/−1) lies 1.94 eV above the valence-band top and 4.78 eV below the conduction-band bottom. It takes more than one electron at once (negative U), and there the charge 0 lies 0.13 eV higher. (−1/−2) lies 2.07 eV above the valence-band top and 4.65 eV below the conduction-band bottom. (−2/−3) lies 3.26 eV above the valence-band top and 3.46 eV below the conduction-band bottom.", "That puts (+1/0) 4.73 eV, (0/−1) 4.38 eV, (−1/−2) 3.72 eV and (−2/−3) 2.76 eV below HSE06's conduction-band bottom.", "At a charge of −3, it has 7 O at 2.21 to 2.59 Å, where Zr had 7 O at 2.03 to 2.29 Å. At a charge of −2, with one unpaired electron and 54% of the atoms' spin on one Ag, it has 6 O at 2.09 to 2.54 Å, where Zr had 7 O at 2.03 to 2.29 Å (of which 1 O is now 2.69 Å away). At a charge of −1, with two unpaired electrons and 58% of the atoms' spin on one Ag and one O, it has 6 O at 2.11 to 2.45 Å, where Zr had 7 O at 2.03 to 2.29 Å (of which 1 O is now 2.72 Å away).", "The defect's own relaxation in DD-RSH-CAM gained 0.12 eV at +1, 0.23 eV at 0, 0.06 eV at −1, 0.05 eV at −2 and 0.05 eV at −3.", "At a charge of −2 the defect can capture an electron from the conduction-band bottom, which frees 3.46 eV. The atoms then move, by 2.5 amu^½ Å in mass-weighted distance, and give 1.17 eV to phonons, so the emission peaks at 2.29 eV. Of that relaxation, 0.27 eV is the correction for the cell's size, mostly for the ions' polarisation beyond it. The motion and its forces are only those within the cell. By the forces that set off that motion, the phonons' mean energy is 67 meV, and so the Huang–Rhys factor is 17. That makes the band 0.66 eV wide at half its height in the cold, and 0.71 eV at 300 K. The two states' parabolas cross 1.1 eV up, which is the classical barrier to capture without light. Any error in DD-RSH-CAM's gap passes into these energies. Stiff modes rule the phonons' mean energy, so the Huang–Rhys factor is a lower bound. This isn't the light of a transition within Ag's own d or f shells, which wasn't calculated. This hybrid's light, as it's calculated here, wasn't checked against measurement.", "At a charge of +1 at least one starting structure didn't settle, or moved atoms too far out for this cell, and is left out. Where Ag has a partly filled d or f shell, its levels are less sure, since its starting structures and spins come from semilocal functionals, and a hybrid too can misplace such a shell.", "The search can miss holes that are trapped on separate anions, and the hybrid was given a further start for them only where its notes say so, on one choice of atoms. So a state with several holes may lie lower than any here, by some tenths of an eV or more, which would move or add levels on the valence band's side."]}, "run_times": ["HSE06 single point, with a search for lower states, in our DFT code, 2 runs (96 atoms): 296 to 774 s each on 8 vCPUs (AMD EPYC).", "HSE06 relaxation, with a search for lower states, in our DFT code, 9 runs (96 atoms): 505 to 5,212 s each on 8 vCPUs (AMD EPYC, Intel Xeon).", "HSE06 band edges of the host in our DFT code (12 atoms): 17 s on 16 vCPUs (AMD EPYC).", "HSE06 relaxation of the host's own cell in our DFT code (12 atoms): 60 s on 8 vCPUs (Intel Xeon).", "HSE06 band edges of the host in our DFT code (12 atoms): 54 s on 8 vCPUs (Intel Xeon).", "DD-RSH-CAM single point, with a search for lower states, in our DFT code, 2 runs (96 atoms): 516 to 1,252 s each on 8 vCPUs (AMD EPYC).", "DD-RSH-CAM relaxation, with a search for lower states, in our DFT code, 8 runs (96 atoms): 1,147 to 10,856 s each on 8 vCPUs (AMD EPYC, Intel Xeon).", "DD-RSH-CAM band edges of the host in our DFT code (12 atoms): 31 s on 16 vCPUs (AMD EPYC).", "DD-RSH-CAM relaxation of the host's own cell in our DFT code (12 atoms): 119 s on 8 vCPUs (AMD EPYC).", "DD-RSH-CAM band edges of the host in our DFT code (12 atoms): 67 s on 8 vCPUs (AMD EPYC).", "HSE06 single point of a reference in our DFT code, 2 runs (1 to 2 atoms): 16 to 41 s each on 8 vCPUs (AMD EPYC).", "r²SCAN single point, with a search for lower states, in our DFT code, 6 runs (96 atoms): 56 to 561 s each on 8 vCPUs (AMD EPYC, Intel Xeon).", "r²SCAN single point of a reference in our DFT code, 2 runs (1 to 2 atoms): 4 to 8 s each on 8 vCPUs (AMD EPYC).", "G₀W₀ of the host in our DFT code (12 atoms): 27 s on 16 vCPUs (AMD EPYC).", "G₀W₀ of a doped supercell in our DFT code, 3 runs (96 atoms): 89 to 115 s each on 16 vCPUs (AMD EPYC, Intel Xeon)."]}